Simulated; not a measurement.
{"formula": "Ba2Cu2FeF12", "space_group": "P-1", "property": "relaxed structure and formation energy", "method": {"name": "r²SCAN+U (U = 2.5 eV on Fe)", "program": "dft", "known_error": "On oxides and halides with a U in our tests, it missed measured formation enthalpies by 0.03 eV per atom and volumes by 1% on average. Its competing phases and elements may have used any of our builds. Put on one zero, their energies agreed within 0.13 meV per atom in nine of ten, but about one magnetic run in fifty ended in another state."}, "notes": ["A learned potential took the relaxation's first steps, and DFT finished it. No distortion of lower symmetry was looked for, except any that an order of spins or orbitals brings, so the crystal may be unstable against one.", "The hull is built from a list of measured and predicted phases of these elements, in the same method. Most of those were relaxed by a learned potential and then loosely by DFT, which in a few left the potential's cell as it was.", "The energies of the metals with a U, and of O₂, F₂ and Cl₂, each have a shift that is fitted to measured formation enthalpies.", "In our tests on fluorides of Cr and Co, the method favoured the metal's higher valence by about 0.2 eV per metal atom, which bears on the energy above the hull.", "A label such as F1 counts that element's sites, in the structure's order.", "The formation energy is relative to bcc Ba, fcc Cu, Fe's fitted energy and F₂'s fitted energy.", "Our list of phases has no other structure of this formula, so none was compared.", "Its gap is called direct or indirect in the zone of the magnetic cell, which is twice as large as the crystal's primitive cell and folds its bands.", "r²SCAN+U can choose the wrong magnetic order, or give one to a crystal that really has none."], "caution": "Some of these results are doubtful; see the notes after them.", "structure": {"cell": {"a": 5.317, "b": 6.872, "c": 7.36, "alpha": 64.7, "beta": 70.19, "gamma": 73.86}, "sites": [["Ba", "2i", 0.2078, 0.295, 0.2664], ["Cu", "2i", 0.4408, 0.7247, 0.3353], ["Fe", "1a", 0, 0, 0], ["F", "2i", 0.0411, 0.7149, 0.0035], ["F", "2i", 0.0953, 0.888, 0.2657], ["F", "2i", 0.2559, 0.4672, 0.5424], ["F", "2i", 0.3275, 0.8448, 0.5395], ["F", "2i", 0.3777, 0.0201, 0.8479], ["F", "2i", 0.4769, 0.3998, 0.8615]], "relaxed_in": "r²SCAN+U (U = 2.5 eV on Fe)", "before_relaxation": {"source": "a guess, made by putting other elements into another crystal's structure, and relaxing or resizing it with learned potentials", "space_group": "P-1", "cell": {"a": 5.296, "b": 6.835, "c": 7.371, "alpha": 64.79, "beta": 70.48, "gamma": 73.67}, "sites": [["Ba", "2i", 0.209, 0.2956, 0.2645], ["Cu", "2i", 0.4445, 0.7206, 0.3388], ["Fe", "1a", 0, 0, 0], ["F", "2i", 0.0422, 0.7129, 0.0072], ["F", "2i", 0.106, 0.8922, 0.2599], ["F", "2i", 0.2467, 0.4622, 0.5435], ["F", "2i", 0.3243, 0.8435, 0.5433], ["F", "2i", 0.3731, 0.0191, 0.8455], ["F", "2i", 0.4692, 0.4049, 0.8589]]}}, "values": {"formation_energy_eV_per_atom": -2.896, "energy_above_hull_meV_per_atom": 0, "band_gap_eV": 0.14, "gap_is_direct": false, "least_direct_gap_eV": 0.19, "density_g_per_cm3": 5.04, "volume_Å3_per_atom": 13.29, "magnetic_order": "antiferromagnetic", "kind_of_order_is_decided_in_this_method": false, "net_moment_μB_per_formula_unit": 0.0, "dimensions_of_bonding": 3, "is_polar": false, "nearest_neighbours_Å": {"Cu–F": 1.86, "Fe–F": 1.9, "Ba–F": 2.7}, "neighbours": {"Ba": "12 F at 2.70 to 3.11 Å [BaF₁₂ anticuboctahedron]", "Cu": "6 F at 1.86 to 2.02 Å [CuF₆ octahedron, angles 80 to 98°]", "Fe": "6 F (2 at 1.90, 2 at 1.95 and 2 at 1.96 Å) [FeF₆ octahedron]", "F1": "1 Fe at 1.90 Å and 2 Ba at 2.77 and 2.80 Å", "F2": "1 Fe at 1.96 Å, 1 Cu at 1.97 Å (Fe–F–Cu 129°) and 2 Ba at 3.02 and 3.11 Å", "F3": "2 Cu at 1.98 and 2.02 Å (100° apart) and 2 Ba at 2.85 and 2.86 Å", "F4": "1 Cu at 1.86 Å and 3 Ba (1 at 2.91, 1 at 2.94 and 1 at 2.99 Å)", "F5": "1 Fe at 1.95 Å, 1 Cu at 1.97 Å (Fe–F–Cu 131°) and 1 Ba at 2.81 Å", "F6": "1 Cu at 1.86 Å and 2 Ba at 2.70 Å"}, "shortest_distances_of_other_pairs_Å": {"Cu–Cu": 3.06, "Cu–Fe": 3.55, "Ba–Cu": 3.63, "Ba–Fe": 3.91}, "lowest_mixture_of_other_formulas": [{"formula": "Ba2Cu3F12", "space_group": "P-1", "share_of_atoms": 0.5, "formation_energy_eV_per_atom": -2.687, "structure_is_by_analogy": true}, {"formula": "BaFeF5", "space_group": "P2_1/c", "share_of_atoms": 0.412, "formation_energy_eV_per_atom": -3.359, "structure_is_from": "the Materials Project"}, {"formula": "CuF2", "space_group": "P2_1/c", "share_of_atoms": 0.088, "formation_energy_eV_per_atom": -1.847, "structure_is_from": "the Materials Project"}], "energy_above_that_mixture_meV_per_atom": -7}, "notes_on_the_results": {"notes": ["Through its 12 F, Ba shares faces with 1 Ba and 2 Cu, edges with 4 Ba, 2 Cu and 1 Fe, and corners with 2 Ba, 2 Cu and 3 Fe. Through its 6 F, Cu shares faces with 2 Ba, edges with 2 Ba and 1 Cu, and corners with 2 Ba and 2 Fe. Through its 6 F, Fe shares edges with 2 Ba, and corners with 6 Ba and 4 Cu.", "The relaxed crystal is itself among the listed phases, one built by analogy with a form of Ba₂Cu₂VF₁₂.", "The magnetic order is undecided, since the lowest states are too close to rank with confidence.", "Occupations of the d shells' natural orbitals, out of 1 for each spin, with U = 2.5 eV on Fe: Fe, majority 0.99 × 5 and minority 0.22, 0.19, 0.09, 0.08, 0.07.", "The electrons with a U may settle in several states, and this is the lowest that a search found in this cell.", "The crystal has moments on Cu, which has no U, and in our tests on such compounds so narrow a gap in r²SCAN+U was typically a seventh of HSE06's."]}, "run_times": {"relaxation_and_ground_state": ["The learned potential PET-OMat, first guess at the structure, which DFT may not use (17 atoms): 12 s on 4 vCPUs (AMD EPYC).", "r²SCAN+U single point, 25 runs: from 5 s (34 atoms, 12 k-points, spin-polarised, light settings) to 46 s (34 atoms, 48 k-points, spin-polarised, light settings) on 16 vCPUs (AMD EPYC), summing to 8.5 min.", "r²SCAN+U search for the lowest filling of the orbitals, 2 runs (spin-polarised, light settings): 22 s (17 atoms, 12 k-points) and 28 s (34 atoms, 6 k-points) on 4 vCPUs (AMD EPYC).", "r²SCAN+U relaxation, 3 runs (spin-polarised): from 19 s (17 atoms, 96 k-points, 5 steps) to 44 s (17 atoms, 175 k-points, 6 steps) on 16 vCPUs (AMD EPYC), summing to 1.8 min.", "r²SCAN+U single point with band energies, 3 runs (34 atoms, 105 k-points, spin-polarised): from 48 s (bands at 30 k-points) to 2.1 min (bands at 174 k-points) on 16 vCPUs (AMD EPYC), summing to 3.8 min.", "Together these used 3.8 vCPU-hours."]}}